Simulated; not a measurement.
{"material": "amorphous Si₀.₈Tm₀.₂O₁.₉ on Si", "family": "amorphous insulators on silicon, germanium and other cubic channels", "design": {"channel": "Si", "host": "Si", "guest": "Tm", "share": 0.2, "nitrogen": 0}, "what": "one cell of amorphous Si₀.₈Tm₀.₂O₁.₉", "formula": "Tm8O76Si32", "method": "Quenched from the melt with the learned potential PET-MAD, which also gave the vibrations, and relaxed with its cell in r²SCAN (our DFT code). The gap with vibrations is from one snapshot, so its difference from the gap at rest is noisy. A gap is at Γ. It passes over one filled level for every 20 anions, and up to as many empty ones that are spread over fewer than ten atoms. The optical permittivity is from r²SCAN in VASP.", "check_against_measurements": {"summary": "This method failed its check, against internal photoemission from one group on 12 channels and photoemission from seven groups on silicon. Between channels, a change in the insulator's conduction edge over the channel's valence edge was 0.68 eV off (root mean square), where 0.5 was allowed and predicting no change gives 0.70. A change of insulator was 0.69 eV off for electrons, against 0.64, and 0.87 for holes, against 0.92. Without silica, both were about twice as far off as predicting no change. Against internal photoemission, the conduction edges of insulators other than silica lay 0.5 eV too low on silicon, on average, and 0.5 eV too high on germanium. Barriers for holes were 0.7 eV too high on average, and Al₂O₃'s and HfO₂'s on silicon 0.9 to 2.3 eV too high. Nine of the alloy channels weren't compared, SiGe among them. The channel's gap, which the barrier for electrons subtracts, is unchecked, as are the density, the permittivity and the bonds.", "properties": {}}, "known_limit": "Where our DFT code holds a lanthanide's 4f shell in the core, it uses pslibrary's PAW files with an added f projector. That projector was set by agreement with VASP, so a repeat in VASP isn't wholly independent.", "caveats": ["The learned potential treated Tm as Lu. DFT has Tm with its 4f shell in the core, so the edges leave out any 4f levels.", "By our own rule, a cell is partly crystallised if its cations' strongest Bragg peak is over half a perfect crystal's. Glassy ones have 0.15 to 0.4 of it, and some lie between.", "The hybrid's gaps of these glasses can miss those of real films by about 2 eV either way. Silica's is 9.9 eV against a measured 8.9 (Afanas'ev and Stesmans, 2000)."], "quench_ps": 13.8, "partly_crystallised": false, "density_g_cm3": 3.562, "optical_permittivity_zz": 2.455, "gap_ev": {"r2scan": 5.139, "hse06": 6.253, "dielectric_dependent_pbe0": 8.562, "dielectric_dependent_pbe0_with_vibrations": 8.193}, "cations": {"Si": {"anions_around": 4.0, "median_bond_angstrom": 1.619}, "Tm": {"anions_around": 6.5, "median_bond_angstrom": 2.268}}, "largest_force_left_ev_angstrom": 0.022, "structure_from_learned_potential": {"lattice_angstrom": [[11.717, 0.0, 0.0], [0.0, 11.717, 0.0], [0.0, 0.0, 11.717]], "sites_fractional": [["O", 0.7688, 0.9461, 0.0471], ["O", 0.4015, 0.4181, 0.3904], ["O", 0.6054, 0.5513, 0.3152], ["O", 0.233, 0.1805, 0.4439], ["O", 0.7174, 0.4194, 0.6718], ["O", 0.5461, 0.0292, 0.3664], ["O", 0.0399, 0.7244, 0.91], ["Tm", 0.6789, 0.1904, 0.9833], ["O", 0.6686, 0.3341, 0.091], ["O", 0.7888, 0.8182, 0.4656], ["O", 0.1422, 0.3168, 0.7854], ["O", 0.7976, 0.6739, 0.2927], ["O", 0.1905, 0.8877, 0.9586], ["O", 0.2588, 0.1719, 0.6581], ["Si", 0.479, 0.7283, 0.8292], ["O", 0.4163, 0.6026, 0.8423], ["Si", 0.6673, 0.4753, 0.5491], ["Si", 0.2456, 0.9753, 0.8675], ["O", 0.9247, 0.3883, 0.7492], ["O", 0.2269, 0.9216, 0.7406], ["O", 0.0654, 0.1372, 0.0793], ["Tm", 0.4373, 0.5593, 0.2578], ["Tm", 0.2737, 0.4895, 0.8088], ["Si", 0.8904, 0.4378, 0.1767], ["Si", 0.617, 0.1388, 0.3093], ["O", 0.0156, 0.4847, 0.2103], ["Si", 0.2921, 0.7776, 0.4115], ["O", 0.6908, 0.9547, 0.656], ["O", 0.6466, 0.5213, 0.963], ["Si", 0.866, 0.9945, 0.9638], ["Si", 0.963, 0.2209, 0.0503], ["Si", 0.0735, 0.8258, 0.9974], ["O", 0.1179, 0.9654, 0.2143], ["O", 0.8442, 0.9986, 0.8287], ["O", 0.806, 0.4477, 0.283], ["O", 0.1807, 0.3473, 0.1381], ["Si", 0.0861, 0.8366, 0.2474], ["O", 0.2336, 0.524, 0.2679], ["O", 0.7501, 0.2727, 0.8396], ["O", 0.6042, 0.6968, 0.7789], ["Tm", 0.3423, 0.277, 0.0997], ["O", 0.6035, 0.0469, 0.9023], ["Si", 0.0271, 0.3758, 0.8384], ["O", 0.0646, 0.5064, 0.8752], ["O", 0.0726, 0.163, 0.2911], ["Si", 0.4629, 0.9464, 0.4441], ["O", 0.5442, 0.3563, 0.9059], ["O", 0.7576, 0.907, 0.2734], ["O", 0.8466, 0.6099, 0.882], ["Si", 0.4746, 0.0862, 0.9079], ["Si", 0.5777, 0.4149, 0.0343], ["Si", 0.1398, 0.4297, 0.236], ["Si", 0.98, 0.6214, 0.8425], ["O", 0.3207, 0.3406, 0.9206], ["O", 0.0336, 0.1426, 0.7096], ["O", 0.1179, 0.6344, 0.5026], ["O", 0.1939, 0.4944, 0.6457], ["Si", 0.12, 0.6152, 0.6357], ["O", 0.0123, 0.1987, 0.498], ["O", 0.1808, 0.7851, 0.3309], ["Si", 0.9429, 0.1469, 0.6054], ["Si", 0.2804, 0.8094, 0.6803], ["O", 0.4451, 0.1768, 0.8008], ["O", 0.9623, 0.8271, 0.3081], ["O", 0.7008, 0.7118, 0.0404], ["O", 0.8884, 0.0175, 0.6001], ["Si", 0.1589, 0.1806, 0.7514], ["Si", 0.8191, 0.9394, 0.7053], ["O", 0.9919, 0.3023, 0.9452], ["O", 0.3844, 0.0277, 0.5268], ["O", 0.082, 0.7712, 0.1236], ["O", 0.5296, 0.247, 0.3123], ["O", 0.764, 0.5405, 0.4757], ["Tm", 0.571, 0.5108, 0.7767], ["O", 0.2729, 0.8185, 0.5442], ["Si", 0.1424, 0.0985, 0.1895], ["O", 0.9994, 0.6233, 0.7058], ["Tm", 0.2435, 0.5081, 0.452], ["O", 0.3504, 0.653, 0.4078], ["O", 0.9047, 0.303, 0.1435], ["Tm", 0.676, 0.7609, 0.6179], ["O", 0.4081, 0.7981, 0.7327], ["O", 0.5005, 0.7906, 0.9482], ["O", 0.4882, 0.6734, 0.1356], ["O", 0.2724, 0.1286, 0.1731], ["O", 0.1263, 0.3645, 0.371], ["Si", 0.3287, 0.153, 0.5397], ["O", 0.587, 0.5734, 0.6014], ["O", 0.8633, 0.1305, 0.0054], ["Si", 0.566, 0.7576, 0.0665], ["O", 0.6071, 0.3706, 0.4851], ["Si", 0.8303, 0.8002, 0.3358], ["O", 0.3807, 0.8732, 0.3625], ["O", 0.2075, 0.6956, 0.7162], ["O", 0.1882, 0.1022, 0.861], ["O", 0.8412, 0.5235, 0.079], ["O", 0.581, 0.8764, 0.137], ["Si", 0.1097, 0.2273, 0.4039], ["Si", 0.7622, 0.5971, 0.9945], ["Si", 0.8036, 0.3212, 0.7272], ["Si", 0.7382, 0.5553, 0.337], ["O", 0.3767, 0.9893, 0.9026], ["Si", 0.6906, 0.9531, 0.1597], ["O", 0.433, 0.241, 0.523], ["O", 0.4202, 0.3988, 0.7363], ["O", 0.979, 0.9253, 0.9912], ["O", 0.4705, 0.1727, 0.0172], ["O", 0.7256, 0.1442, 0.3898], ["O", 0.8342, 0.2284, 0.6295], ["Tm", 0.712, 0.9865, 0.4778], ["Si", 0.4915, 0.3225, 0.4266], ["O", 0.8352, 0.805, 0.7036], ["O", 0.6542, 0.0889, 0.1801], ["Si", 0.4289, 0.3064, 0.8409], ["O", 0.5575, 0.8702, 0.5086], ["O", 0.4639, 0.4318, 0.1097]]}, "structure_after_r2scan": {"lattice_angstrom": [[11.59, 0.07, 0.224], [0.07, 11.773, 0.094], [0.224, 0.094, 11.848]], "sites_fractional": [["O", 0.7493, 0.9621, 0.0325], ["O", 0.3997, 0.4148, 0.394], ["O", 0.6029, 0.5569, 0.3193], ["O", 0.2382, 0.1858, 0.4386], ["O", 0.7152, 0.4179, 0.6743], ["O", 0.5538, 0.0305, 0.3763], ["O", 0.043, 0.7182, 0.919], ["Tm", 0.6773, 0.1695, 0.9801], ["O", 0.6678, 0.3189, 0.0775], ["O", 0.7866, 0.825, 0.4578], ["O", 0.1425, 0.3181, 0.7792], ["O", 0.8004, 0.6715, 0.2947], ["O", 0.1846, 0.8894, 0.9525], ["O", 0.2526, 0.1679, 0.6524], ["Si", 0.4767, 0.735, 0.8353], ["O", 0.4134, 0.6109, 0.85], ["Si", 0.6684, 0.4754, 0.5529], ["Si", 0.2397, 0.9769, 0.8596], ["O", 0.9214, 0.387, 0.7509], ["O", 0.2207, 0.9219, 0.7359], ["O", 0.0707, 0.1389, 0.0821], ["Tm", 0.4359, 0.5536, 0.2565], ["Tm", 0.2701, 0.5023, 0.8092], ["Si", 0.8882, 0.434, 0.1751], ["Si", 0.6243, 0.1377, 0.3122], ["O", 0.0117, 0.4825, 0.2099], ["Si", 0.2994, 0.7763, 0.4129], ["O", 0.6948, 0.9555, 0.6634], ["O", 0.6473, 0.5186, 0.9655], ["Si", 0.869, 0.9908, 0.9638], ["Si", 0.9657, 0.2188, 0.049], ["Si", 0.0748, 0.82, 0.0029], ["O", 0.1182, 0.9648, 0.212], ["O", 0.8579, 0.9891, 0.8292], ["O", 0.798, 0.4437, 0.2797], ["O", 0.1829, 0.347, 0.1446], ["Si", 0.0946, 0.8354, 0.248], ["O", 0.2298, 0.5245, 0.2699], ["O", 0.7476, 0.2657, 0.8407], ["O", 0.6038, 0.7017, 0.7832], ["Tm", 0.3432, 0.2755, 0.0952], ["O", 0.5989, 0.0516, 0.8739], ["Si", 0.0252, 0.3753, 0.8356], ["O", 0.0619, 0.5043, 0.8734], ["O", 0.075, 0.1607, 0.2943], ["Si", 0.4668, 0.9449, 0.4495], ["O", 0.5387, 0.3635, 0.9017], ["O", 0.7666, 0.8989, 0.2544], ["O", 0.8451, 0.6129, 0.885], ["Si", 0.4695, 0.0912, 0.8906], ["Si", 0.5793, 0.4068, 0.029], ["Si", 0.1374, 0.4306, 0.2388], ["Si", 0.9808, 0.6229, 0.8475], ["O", 0.3149, 0.3508, 0.9215], ["O", 0.0266, 0.1482, 0.7127], ["O", 0.1182, 0.6419, 0.5066], ["O", 0.1925, 0.499, 0.6468], ["Si", 0.121, 0.6207, 0.6377], ["O", 0.0152, 0.1978, 0.5001], ["O", 0.1903, 0.7927, 0.3336], ["Si", 0.9427, 0.1477, 0.6075], ["Si", 0.2819, 0.8102, 0.6809], ["O", 0.4343, 0.1898, 0.7945], ["O", 0.9683, 0.8201, 0.3083], ["O", 0.6969, 0.7108, 0.0416], ["O", 0.8934, 0.0178, 0.6022], ["Si", 0.1539, 0.1825, 0.7488], ["Si", 0.8242, 0.937, 0.7075], ["O", 0.9949, 0.3012, 0.9441], ["O", 0.3783, 0.0249, 0.5247], ["O", 0.0975, 0.7683, 0.1271], ["O", 0.54, 0.2489, 0.3196], ["O", 0.7668, 0.5342, 0.4726], ["Tm", 0.5716, 0.5179, 0.7813], ["O", 0.2808, 0.8143, 0.5458], ["Si", 0.1447, 0.0975, 0.1905], ["O", 0.0003, 0.6308, 0.7122], ["Tm", 0.2376, 0.5076, 0.4525], ["O", 0.3506, 0.6488, 0.4063], ["O", 0.9046, 0.3006, 0.1418], ["Tm", 0.6776, 0.7635, 0.6208], ["O", 0.4072, 0.803, 0.7377], ["O", 0.4973, 0.7973, 0.9519], ["O", 0.4815, 0.6714, 0.1337], ["O", 0.2766, 0.127, 0.1734], ["O", 0.121, 0.3647, 0.3715], ["Si", 0.3272, 0.1521, 0.5359], ["O", 0.5941, 0.5789, 0.6067], ["O", 0.8734, 0.1257, 0.0017], ["Si", 0.5606, 0.7589, 0.0678], ["O", 0.603, 0.3751, 0.4927], ["Si", 0.8324, 0.7988, 0.3304], ["O", 0.3952, 0.8682, 0.3664], ["O", 0.2106, 0.6947, 0.7181], ["O", 0.1785, 0.1021, 0.8571], ["O", 0.8401, 0.5208, 0.0784], ["O", 0.5759, 0.8737, 0.1409], ["Si", 0.1114, 0.2271, 0.4021], ["Si", 0.7596, 0.5954, 0.9976], ["Si", 0.8011, 0.3188, 0.7292], ["Si", 0.737, 0.5542, 0.3378], ["O", 0.3718, 0.9943, 0.8878], ["Si", 0.6861, 0.9503, 0.1573], ["O", 0.4356, 0.2361, 0.5249], ["O", 0.4195, 0.4129, 0.7369], ["O", 0.9674, 0.9094, 0.0091], ["O", 0.4691, 0.1677, 0.0052], ["O", 0.737, 0.1403, 0.3833], ["O", 0.8312, 0.2291, 0.6294], ["Tm", 0.7162, 0.9925, 0.487], ["Si", 0.4938, 0.3225, 0.4311], ["O", 0.8392, 0.8034, 0.699], ["O", 0.6502, 0.0847, 0.1836], ["Si", 0.4239, 0.3173, 0.8382], ["O", 0.5599, 0.8748, 0.5203], ["O", 0.4666, 0.4252, 0.1117]]}, "run_times": ["r²SCAN and HSE06 on the channel's crystal in our DFT code (8 atoms): 26 s on 16 vCPUs (Intel Xeon).", "melt, quench and vibrations of the glass with PET-MAD, 6 runs (116 atoms): 1,670 to 2,416 s each on 4 vCPUs (AMD EPYC, Intel Xeon).", "r²SCAN relaxation of the glass in our DFT code, 6 runs (116 atoms): 146 to 759 s each on 16 vCPUs (AMD EPYC, Intel Xeon).", "levels of the glass in our DFT code, once with HSE06 and twice with dielectric-dependent PBE0, 6 runs (116 atoms): 254 to 1,258 s each on 16 vCPUs (AMD EPYC, Intel Xeon).", "melt and quench of the insulator on the channel with PET-MAD, 10 runs (220 atoms): 534 to 1,383 s each on 16 vCPUs (AMD EPYC, Intel Xeon).", "r²SCAN relaxation of the stack in our DFT code, 10 runs (220 atoms): 83 to 177 s each on 16 vCPUs (AMD EPYC, Intel Xeon)."]}